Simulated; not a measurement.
{"formula": "ScCo2P2", "space_group": "P4/nmm", "property": "plasma frequency and Fermi velocity", "method": {"name": "r²SCAN", "program": "The DFT code and BoltzTraP2 26.3.1", "known_error": "In our tests on 28 metals, its plasma frequencies missed the measured ones by 13% in the median and were mostly too high, most of all in the magnets Fe and FeSn, at 1.7 and 2.6 times the measured."}, "notes": ["BoltzTraP2 interpolated the bands from 165 irreducible k-points. The sums over the Fermi surface are at 300 K, without spin–orbit coupling. The plasma frequency is Drude's, unscreened. All electrons are taken to have one mean free path λ, which isn't calculated. Correlations that make electrons heavier are left out.", "These are the figures of the magnetic order that is given, and can change much with that order.", "The remaining notes are on the crystal's structure and ground state.", "r²SCAN puts the magnetic metals Cr, Fe and Co too low in energy beside many of their compounds, so one that has been made can seem unstable, most of all where that element is among its competing phases.", "r²SCAN can give a metal moments that are too large, or that the real one lacks, and can choose the wrong order."], "caution": "The crystal's structure or ground state is in some doubt; see the notes after the results.", "values": {"plasma_frequency_eV": 4.19, "rms_fermi_velocity_1e5_m_per_s": 4.34, "resistivity_times_mean_free_path_1e-16_ohm_m2": 12.6, "lowest_plasma_frequency_eV": 3.07, "highest_plasma_frequency_eV": 4.65, "resistivity_times_mean_free_path_along_best_axis_1e-16_ohm_m2": 10.3, "resistivity_times_mean_free_path_along_worst_axis_1e-16_ohm_m2": 22.9, "spin_polarisation_of_current_percent": 11}, "structure": {"origin_choice": 2, "cell": {"a": 3.8, "c": 8.838}, "sites": [["Sc", "2c", 0.25, 0.25, 0.2559], ["Co", "2a", 0.75, 0.25, 0], ["Co", "2c", 0.25, 0.25, 0.6178], ["P", "2b", 0.75, 0.25, 0.5], ["P", "2c", 0.25, 0.25, 0.8643]], "relaxed_in": "r²SCAN", "starting_structure": "a calculated one from the Alexandria database"}, "ground_state": {"method": "r²SCAN", "program": "dft", "energy_above_hull_meV_per_atom": 71, "magnetic_order": "ferromagnetic", "kind_of_order_is_decided_in_this_method": false}, "notes_on_the_results": {"notes": ["The plasma frequency is 4.65 eV in the ab plane and 3.07 along c, with a root mean square of 4.19.", "The resistivity times λ is 10.3 × 10⁻¹⁶ Ω m² in the ab plane and 22.9 along c, with a harmonic mean of 12.6.", "The mean plasma frequency is 3.13 eV for the majority spin and 2.79 eV for the minority spin, which add in squares. In these sums the two spins have 0.22 and 0.23 states per eV and atom, with root-mean-square velocities of 4.62 and 4.04 × 10⁵ m/s. With one relaxation time, the current's spin polarisation is 11%, in favour of the majority spin.", "The remaining notes are on the crystal's structure and ground state.", "Another structure of this formula, one from OQMD in space group I4/mmm, lies 62 meV per atom below the crystal.", "The magnetic order is undecided, since the lowest states are too close to rank with confidence."]}, "run_times": {"this_property": ["r²SCAN single point with band energies, 3 runs (10 atoms, 1,024 k-points, spin-polarised): from 20 s (bands at 72 k-points) to 43 s (bands at 320 k-points) on 16 vCPUs (Intel Xeon), summing to 88 s.", "BoltzTraP2, band interpolation and Boltzmann transport, 2 runs (10 atoms, 11 bands): 5 s (72 irreducible k-points) and 6 s (165 irreducible k-points) on 4 vCPUs (AMD EPYC).", "Together these used 24 vCPU-minutes."]}}